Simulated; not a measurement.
{"material": "amorphous Si₈₉B₁₁ oxide", "family": "silicate glasses and oxynitrides", "design": {"base": "Si", "second": "B", "second_percent": 11, "third": null, "third_percent": 0, "fourth": null, "fourth_percent": 0, "nitrogen": 0}, "nominal_atomic_percent": {"B": 3.74, "O": 66.04, "Si": 30.22}, "method": "One cell of this glass, which learned potentials quenched from the melt and DFT then relaxed. One cell's values scatter about the glass's. Springs kept the hot anions from pairing. So fast a quench leaves more disorder than a real glass has, and the composition may really crystallise or unmix. VASP then calculated the cells in r²SCAN+rVV10 at one k-point, without spin. A cell counts as relaxed if no force is over 0.15 eV/Å. A learned potential proposes how the ions follow a strain or a field, and directions in which it slides are pinned. That can leave one cell's modulus a fifth too high. The moduli are Voigt's averages, an upper bound. Neighbours are counted within 1.32 times the cation's usual distance to its three nearest anions, and their means are over the cations. The mean bond length averages each kind of bond's median. The formation energy is from the elements' crystals and molecules, whose runs had their own cutoff and k-meshes, with no correction. The electrons' responses are plain r²SCAN's. The spectrum is of independent electrons on a finer mesh, with the empty bands raised by HSE06's shift. Tauc's line is fitted where α is 30,000 to 200,000 per cm, and no gap is given where it ends well below the cells' lowest transitions. The index is at 633 nm, from ε∞ in a finite field, with that spectrum's dispersion.", "check_against_measurements": {"summary": "Against measurements on dense films and bulk glasses of oxides and oxynitrides, this method's mean error, and its root-mean-square error in a change, were: density 1% low and 5% (45 cases); Young's modulus 18% low and 21% (29 cases); index 1% high and 3% (34 cases); dielectric constant κ 3% low and 37% (76 cases); Tauc gap 13% low and 23% (31 cases, and 1 with no value). Over amorphous materials of all sorts, they were 1% high and 2% for 50 bond lengths, and 1% high and 13% for 53 coordination numbers. No formation energy or thermal conductivity was compared.", "properties": {"density": {"bar": "met", "least_change_taken_as_resolved": "12%"}, "Young's modulus": {"bar": "missed, with an error in a change of 21% (23% among films), against a bar of 11% and 64% for predicting no change", "least_change_taken_as_resolved": "26%"}, "refractive index": {"bar": "missed, with an error in a change of 4.1% among films, against a bar of 3.5% and 19% for predicting no change", "least_change_taken_as_resolved": "7%"}, "dielectric constant κ": {"bar": "missed, with an error in a change of 37% (45% among films), against a bar of 15% and 90% for predicting no change", "least_change_taken_as_resolved": "57%"}, "Tauc gap": {"bar": "missed, with an error in a change of 23%, against a bar of 9% and 39% for predicting no change", "least_change_taken_as_resolved": "26%"}, "mean bond length": {"bar": "missed, with an error in a change of 2.7% among films, against a bar of 2% and 22% for predicting no change", "least_change_taken_as_resolved": "4%"}, "mean coordination number": {"bar": "missed, with an error in a change of 13% (15% among films), against a bar of 10% and 69% for predicting no change", "least_change_taken_as_resolved": "17%"}}}, "atoms_in_the_cell": {"B": 2, "O": 65, "Si": 31}, "density_g_per_cm3": 2.228, "youngs_modulus_gpa": 62.253, "mean_coordination": 3.939, "mean_bond_length_angstrom": 1.609, "formation_energy_ev_per_atom": -2.959, "bulk_modulus_gpa": 40.354, "shear_modulus_gpa": 25.044, "failures": [], "structure_from_the_learned_potential": {"cubic_cell_side_angstrom": 11.307, "positions_angstrom": {"B": [[6.671, 9.808, 6.728], [6.732, 3.423, 1.131]], "O": [[6.283, 3.904, 8.59], [9.619, 5.014, 1.634], [5.879, 2.42, 6.534], [9.432, 6.569, 10.813], [4.693, 0.751, 4.965], [3.85, 7.589, 10.861], [7.576, 2.404, 1.394], [8.894, 5.459, 8.529], [10.756, 9.776, 0.199], [2.649, 9.634, 9.717], [1.152, 3.237, 5.807], [9.669, 10.67, 4.546], [6.09, 11.051, 6.943], [8.097, 7.313, 1.491], [4.798, 11.106, 9.348], [10.775, 8.209, 4.783], [6.445, 9.271, 1.293], [8.178, 0.049, 1.87], [11.134, 10.076, 6.652], [2.552, 0.504, 8.322], [3.275, 4.896, 2.007], [0.604, 5.745, 4.79], [1.646, 5.093, 7.443], [2.35, 7.222, 8.779], [9.149, 0.544, 10.933], [10.069, 2.329, 1.283], [4.91, 2.365, 10.266], [6.129, 0.375, 0.279], [11.269, 0.791, 8.416], [3.552, 0.41, 0.243], [6.798, 3.96, 11.174], [9.204, 0.48, 6.929], [9.629, 6.05, 6.002], [3.599, 9.586, 7.28], [10.091, 4.054, 10.54], [0.73, 4.216, 0.973], [5.748, 11.071, 2.901], [5.096, 5.731, 3.833], [1.437, 3.681, 3.366], [3.076, 4.872, 5.087], [2.661, 2.537, 1.27], [1.298, 1.301, 10.61], [5.816, 3.857, 2.067], [4.042, 7.191, 5.923], [4.75, 5.184, 10.26], [9.793, 10.118, 9.002], [8.287, 9.251, 10.857], [10.502, 3.892, 7.326], [1.337, 9.13, 2.009], [4.701, 9.442, 4.832], [0.072, 5.986, 9.255], [1.281, 0.382, 1.772], [5.282, 6.326, 1.325], [7.417, 0.844, 5.029], [10.724, 7.46, 1.602], [5.418, 5.006, 6.348], [7.912, 4.113, 6.525], [1.227, 7.882, 11.05], [0.885, 10.429, 4.219], [5.987, 8.658, 6.985], [1.413, 2.847, 8.506], [6.445, 7.375, 10.662], [3.202, 10.708, 3.137], [0.427, 7.309, 6.968], [7.871, 9.729, 6.106]], "Si": [[11.006, 6.826, 5.6], [1.34, 1.325, 8.999], [4.414, 5.723, 5.309], [10.457, 3.849, 0.814], [10.351, 10.985, 7.757], [7.33, 8.261, 0.396], [9.499, 10.276, 10.593], [8.541, 11.136, 5.596], [4.863, 0.765, 10.662], [9.939, 5.479, 9.756], [2.522, 8.085, 10.128], [6.013, 0.983, 5.871], [3.459, 10.506, 8.619], [0.81, 3.711, 7.308], [2.172, 1.139, 0.651], [8.765, 1.344, 1.019], [9.23, 4.874, 7.052], [6.374, 3.882, 6.987], [1.653, 10.493, 2.803], [4.567, 10.794, 3.949], [5.639, 3.824, 10.05], [2.027, 3.869, 1.888], [9.472, 6.557, 1.127], [10.961, 9.806, 5.052], [5.08, 6.581, 11.054], [0.327, 8.584, 0.876], [6.635, 10.846, 1.592], [1.568, 4.427, 4.778], [4.856, 5.163, 2.336], [4.522, 8.697, 6.269], [1.123, 6.441, 8.132]]}}, "structure_relaxed_by_dft": {"cubic_cell_side_angstrom": 11.293, "positions_angstrom": {"B": [[6.66, 9.787, 6.718], [6.728, 3.419, 1.143]], "O": [[6.271, 3.906, 8.587], [9.607, 5.0, 1.634], [5.864, 2.416, 6.541], [9.445, 6.568, 10.806], [4.671, 0.757, 4.96], [3.848, 7.592, 10.855], [7.581, 2.404, 1.398], [8.885, 5.47, 8.516], [10.754, 9.764, 0.204], [2.627, 9.629, 9.712], [1.145, 3.222, 5.792], [9.652, 10.666, 4.528], [6.075, 11.033, 6.931], [8.079, 7.291, 1.489], [4.8, 11.076, 9.348], [10.76, 8.201, 4.762], [6.434, 9.257, 1.291], [8.178, 0.047, 1.881], [11.109, 10.061, 6.637], [2.564, 0.519, 8.318], [3.278, 4.9, 1.993], [0.603, 5.739, 4.778], [1.656, 5.089, 7.413], [2.358, 7.214, 8.767], [9.14, 0.539, 10.923], [10.073, 2.323, 1.286], [4.902, 2.356, 10.259], [6.134, 0.379, 0.289], [11.264, 0.791, 8.387], [3.549, 0.402, 0.247], [6.788, 3.954, 11.168], [9.18, 0.477, 6.923], [9.613, 6.047, 5.986], [3.59, 9.573, 7.281], [10.067, 4.044, 10.522], [0.734, 4.23, 0.949], [5.75, 11.05, 2.91], [5.085, 5.743, 3.832], [1.428, 3.679, 3.343], [3.072, 4.85, 5.07], [2.659, 2.54, 1.257], [1.292, 1.298, 10.595], [5.811, 3.855, 2.079], [4.012, 7.178, 5.922], [4.732, 5.174, 10.262], [9.79, 10.102, 8.993], [8.288, 9.231, 10.854], [10.49, 3.897, 7.314], [1.349, 9.118, 2.004], [4.692, 9.432, 4.837], [0.087, 5.961, 9.237], [1.276, 0.388, 1.772], [5.29, 6.327, 1.324], [7.395, 0.848, 5.018], [10.708, 7.453, 1.618], [5.402, 5.003, 6.346], [7.897, 4.107, 6.52], [1.223, 7.856, 11.04], [0.884, 10.419, 4.211], [5.974, 8.635, 6.983], [1.412, 2.857, 8.501], [6.44, 7.366, 10.635], [3.202, 10.694, 3.127], [0.429, 7.302, 6.956], [7.857, 9.713, 6.084]], "Si": [[10.991, 6.822, 5.585], [1.339, 1.332, 8.985], [4.398, 5.715, 5.305], [10.449, 3.843, 0.807], [10.333, 10.971, 7.744], [7.319, 8.246, 0.395], [9.496, 10.258, 10.584], [8.523, 11.127, 5.58], [4.865, 0.757, 10.658], [9.933, 5.474, 9.741], [2.517, 8.076, 10.119], [5.995, 0.986, 5.865], [3.453, 10.496, 8.616], [0.811, 3.709, 7.293], [2.169, 1.138, 0.648], [8.766, 1.34, 1.027], [9.213, 4.876, 7.04], [6.36, 3.88, 6.985], [1.654, 10.483, 2.799], [4.56, 10.78, 3.948], [5.628, 3.818, 10.044], [2.028, 3.877, 1.869], [9.461, 6.546, 1.134], [10.94, 9.798, 5.035], [5.074, 6.577, 11.04], [0.33, 8.567, 0.882], [6.635, 10.83, 1.6], [1.56, 4.413, 4.762], [4.855, 5.167, 2.338], [4.508, 8.679, 6.269], [1.133, 6.432, 8.115]]}}, "run_times": ["melt and quench on the learned potential PET-MAD-S 1.6 (with VASP's single points, to correct its pressure), 6 runs (98 to 103 atoms): 2,919 to 8,096 s each on 4 vCPUs (AMD EPYC, Intel Xeon).", "r²SCAN+rVV10 relaxation in VASP, 6 runs (98 to 103 atoms): 263 to 669 s each on 16 vCPUs (AMD EPYC, Intel Xeon).", "r²SCAN response to a field in VASP, 4 runs (100 to 103 atoms): 1,562 to 2,490 s each on 16 vCPUs (AMD EPYC).", "r²SCAN response to a field in VASP (again, by damped steps, as the Born charges had missed their sum rule), 4 runs (100 to 103 atoms): 1,241 to 2,941 s each on 16 vCPUs (AMD EPYC, Intel Xeon).", "r²SCAN+rVV10 force constants in VASP, 4 runs (100 to 103 atoms): 507 to 812 s each on 16 vCPUs (AMD EPYC, Intel Xeon).", "r²SCAN+rVV10 elastic constants in VASP, 6 runs (98 to 103 atoms): 708 to 1,563 s each on 16 vCPUs (AMD EPYC).", "HSE06 levels in VASP, 4 runs (100 to 103 atoms): 151 to 176 s each on 16 vCPUs (AMD EPYC, Intel Xeon).", "r²SCAN optical spectrum in VASP, 4 runs (100 to 103 atoms): 346 to 772 s each on 16 vCPUs (AMD EPYC, Intel Xeon)."]}